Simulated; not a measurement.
{"formula": "C22H16Cd3N30S6", "space_group": "P-1", "property": "one free layer's structure and bands, and the energy to peel it off the crystal", "method": {"name": "r²SCAN+rVV10, with HSE06 for the gap that is marked so", "program": "dft", "known_error": "In our tests its exfoliation energies lay within the wide scatter of measurements for three crystals and 35% under the one measurement for a fourth, the gaps of 11 monolayers were on average a fifth narrower than tunnelling spectra give on a substrate (which itself narrows them), and the ionisation energies of three dichalcogenides were within 0.15 eV of the usual values on a substrate, so that with the narrow gaps their affinities came out 0.4 to 0.6 eV too large, while wide-gap BN's ionisation energy was 1.5 eV too small. Those tests were all without HSE06."}, "notes": ["Energies are for each Å² that the layer has in the crystal.", "Here k is in the reciprocal vectors of the layer's cell.", "The layer's values leave out spin–orbit coupling.", "The shortest contact between the crystal's layers is H–H.", "The layer was relaxed with about 14 Å of vacuum between its images, keeping its symmetry, and wasn't tested for distortions or unstable vibrations.", "The space group and the ground state are the bulk crystal's, as are the sizes of the errors in the later notes, though their warnings about the method hold for the layer too.", "The remaining notes are on the crystal's structure and ground state.", "The gap in r²SCAN+rVV10 is typically 20 to 30% too narrow, by our tests."], "caution": "Some of these results are doubtful; see the notes after them.", "values": {"exfoliation_energy_meV_per_Å2": null, "exfoliation_energy_without_relaxing_the_layer_meV_per_Å2": 29.9, "layer_band_gap_eV": null, "layer_spacing_in_the_crystal_Å": 3.79, "shortest_contact_between_layers_Å": 2.44}, "structure": {"free_layer": {"layer_group_in_its_standard_setting": "p-1", "cell": {"a": 12.283, "b": 18.979, "gamma": 104.06}, "columns": ["element", "x", "y", "height_Å"], "atoms": [["Cd", 0.6359, 0.3989, -0.476], ["Cd", 0.0, 0.0, 0.0], ["Cd", 0.3641, 0.6011, 0.476], ["C", 0.6703, 0.2924, -2.444], ["C", 0.3505, 0.0761, -1.817], ["C", 0.7981, 0.0149, -1.738], ["C", 0.9521, 0.7637, -1.297], ["C", 0.4988, 0.8356, -0.836], ["C", 0.1893, 0.7001, -0.614], ["C", 0.4621, 0.2454, -0.513], ["C", 0.962, 0.3558, -0.472], ["C", 0.2412, 0.1057, -0.303], ["C", 0.3801, 0.4369, -0.294], ["C", 0.9286, 0.1668, -0.065], ["C", 0.0714, 0.8332, 0.065], ["C", 0.6199, 0.5631, 0.294], ["C", 0.7588, 0.8943, 0.303], ["C", 0.038, 0.6442, 0.472], ["C", 0.5379, 0.7546, 0.513], ["C", 0.8107, 0.2999, 0.614], ["C", 0.5012, 0.1644, 0.836], ["C", 0.0479, 0.2363, 1.297], ["C", 0.2019, 0.9851, 1.738], ["C", 0.6494, 0.9239, 1.817], ["C", 0.3297, 0.7076, 2.444], ["N", 0.654, 0.3516, -2.438], ["N", 0.2503, 0.0345, -1.99], ["N", 0.8925, 0.0104, -1.734], ["N", 0.9297, 0.8271, -1.291], ["N", 0.4332, 0.7729, -1.146], ["N", 0.1816, 0.0536, -1.034], ["N", 0.3482, 0.1223, -0.767], ["N", 0.8941, 0.3986, -0.467], ["N", 0.0405, 0.7646, -0.457], ["N", 0.0053, 0.871, -0.439], ["N", 0.4587, 0.4133, -0.439], ["N", 0.4584, 0.7219, -0.295], ["N", 0.2012, 0.637, -0.215], ["N", 0.4341, 0.1735, -0.21], ["N", 0.0866, 0.707, -0.207], ["N", 0.9134, 0.293, 0.207], ["N", 0.5659, 0.8265, 0.21], ["N", 0.7988, 0.363, 0.215], ["N", 0.5416, 0.2781, 0.295], ["N", 0.5413, 0.5867, 0.439], ["N", 0.9947, 0.129, 0.439], ["N", 0.9595, 0.2354, 0.457], ["N", 0.1059, 0.6015, 0.467], ["N", 0.6518, 0.8777, 0.767], ["N", 0.8184, 0.9464, 1.034], ["N", 0.5668, 0.2271, 1.146], ["N", 0.0703, 0.1729, 1.291], ["N", 0.1075, 0.9896, 1.734], ["N", 0.7497, 0.9655, 1.99], ["N", 0.346, 0.6484, 2.438], ["H", 0.4255, 0.0767, -2.384], ["H", 0.9096, 0.7162, -1.851], ["H", 0.4246, 0.2697, -1.31], ["H", 0.5048, 0.8876, -1.306], ["H", 0.2501, 0.7408, -1.155], ["H", 0.0448, 0.3664, -0.906], ["H", 0.8601, 0.149, -0.762], ["H", 0.7866, 0.8685, -0.552], ["H", 0.2134, 0.1316, 0.552], ["H", 0.1399, 0.851, 0.762], ["H", 0.9552, 0.6336, 0.906], ["H", 0.7499, 0.2592, 1.155], ["H", 0.4952, 0.1124, 1.306], ["H", 0.5754, 0.7303, 1.31], ["H", 0.0904, 0.2838, 1.851], ["H", 0.5745, 0.9233, 2.384], ["S", 0.6888, 0.2112, -2.405], ["S", 0.6694, 0.0216, -1.699], ["S", 0.2672, 0.4676, -0.1], ["S", 0.7328, 0.5324, 0.1], ["S", 0.3306, 0.9784, 1.699], ["S", 0.3112, 0.7888, 2.405]], "relaxed_in": "r²SCAN+rVV10"}, "bulk_crystal": {"cell": {"a": 6.84, "b": 10.444, "c": 13.927, "alpha": 88.06, "beta": 80.42, "gamma": 80.54}, "sites": [["Cd", "1a", 0, 0, 0], ["Cd", "2i", 0.2602, 0.6293, 0.5857], ["C", "2i", 0.031, 0.0856, 0.361], ["C", "2i", 0.0904, 0.5543, 0.3867], ["C", "2i", 0.1642, 0.3863, 0.0629], ["C", "2i", 0.1916, 0.1358, 0.7932], ["C", "2i", 0.2565, 0.181, 0.0966], ["C", "2i", 0.2443, 0.1716, 0.5419], ["C", "2i", 0.3432, 0.7946, 0.0952], ["C", "2i", 0.3723, 0.9703, 0.7105], ["C", "2i", 0.3804, 0.6407, 0.8765], ["C", "2i", 0.4166, 0.3375, 0.26], ["C", "2i", 0.473, 0.2548, 0.6011], ["N", "2i", 0.0565, 0.3197, 0.0216], ["N", "2i", 0.0753, 0.8233, 0.6012], ["N", "2i", 0.114, 0.1905, 0.044], ["N", "2i", 0.1961, 0.5704, 0.4416], ["N", "2i", 0.1968, 0.0329, 0.8488], ["N", "2i", 0.2756, 0.8832, 0.0498], ["N", "2i", 0.2921, 0.3028, 0.1109], ["N", "2i", 0.2877, 0.6192, 0.8059], ["N", "2i", 0.3022, 0.1003, 0.7046], ["N", "2i", 0.31, 0.9281, 0.797], ["N", "2i", 0.3334, 0.1749, 0.6227], ["N", "2i", 0.3249, 0.245, 0.4743], ["N", "2i", 0.4328, 0.3335, 0.1616], ["N", "2i", 0.416, 0.6332, 0.7201], ["N", "2i", 0.4678, 0.2978, 0.5123], ["H", "2i", 0.114, 0.2327, 0.811], ["H", "2i", 0.156, 0.4905, 0.0625], ["H", "2i", 0.1235, 0.118, 0.5387], ["H", "2i", 0.2889, 0.317, 0.3113], ["H", "2i", 0.3357, 0.0934, 0.1245], ["H", "2i", 0.323, 0.6413, 0.9533], ["H", "2i", 0.4335, 0.7221, 0.3487], ["H", "2i", 0.4648, 0.9153, 0.6506], ["S", "2i", 0.0465, 0.4735, 0.694], ["S", "2i", 0.1735, 0.9579, 0.312], ["S", "2i", 0.4418, 0.6704, 0.154]], "relaxed_in": "r²SCAN+rVV10", "starting_structure": "a measured one from the Crystallography Open Database"}}, "ground_state": {"method": "r²SCAN+rVV10", "program": "dft", "energy_above_hull_meV_per_atom": 351, "magnetic_order": "none"}, "notes_on_the_results": {"notes": ["The state of the free layer is in doubt, since its cell was still changing at our limit on its steps. So the relaxed layer's figures are unreliable, and none is given as a value. Its structure is given as its runs left it.", "The layer changes its shape when it's freed, with atoms moving by up to 3.5 Å.", "The layer's gap comes out indirect, with its valence top at Γ and its conduction bottom at k = (0.5, 0), but by under 0.1 eV, too little for the method to settle.", "In HSE06, by the DFT code, at the same positions and without spin–orbit coupling, the layer's gap is 4.18 eV, direct or nearly so. The crystal's gap in HSE06 is 4.56 eV."]}, "run_times": {"this_property": ["r²SCAN+rVV10 single point, 5 runs (77 atoms): from 18 s (28 k-points) to 43 s (4 k-points, cell with vacuum) on 16 vCPUs (AMD EPYC), summing to 2.3 min.", "r²SCAN+rVV10 relaxation in a fixed cell, 12 runs (77 atoms, 4 k-points, cell with vacuum): from 2.1 min (12 steps) to 4.2 min (35 steps) on 16 vCPUs (AMD EPYC), summing to 33 min.", "r²SCAN+rVV10 single point with band energies, 2 runs (77 atoms, 4 k-points, cell with vacuum): 1.8 min (bands at 25 k-points) and 2.9 min (bands at 43 k-points) on 16 vCPUs (AMD EPYC).", "HSE06 single point with band energies, 2 runs (77 atoms, bands at 2 k-points): 50 s (6 k-points) and 87 s (2 k-points, cell with vacuum) on 32 vCPUs (AMD EPYC).", "Together these used 12 vCPU-hours."]}}